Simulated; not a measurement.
{"formula": "VSi", "space_group": "P2_13", "property": "orbital make-up of the electronic states", "method": {"name": "r²SCAN, with Löwdin's projections of the states", "program": "our DFT code", "known_error": "In our tests on 61 crystals, our DFT code and VASP agreed within 0.05 eV on a centre and 1 point on a share nine times in ten, but another choice of orbitals often changes a share by 10 to 60% of itself, and typically moves a centre by 0.1 eV, or by 0.3 for an early metal's d and 0.7 for a metal's p."}, "notes": ["Our DFT code projects the states on free atoms' orbitals, made orthogonal by Löwdin's method, and our own script averages over energy, so counts and shares are approximate.", "A shell's centre is the mean energy of the middle 80% of its filled states, over all its element's atoms, and its marks are the means around their 10% and 90% points. Its count includes its share of the bonds, so a formally empty shell has one too.", "Energies are from the Fermi level, and states are counted down to −17 eV. A shell may have gaps between its marks, so its centre is a mean and needn't be a level. Weight in a distant band can pull a mark far out, and the centre too.", "Densities of states are of both spins, and are converged to about 5%, except beside narrow peaks and in dips. Those at the Fermi level are averaged over about 0.1 eV, so beside a steep edge they take in its tail.", "The rest of the states lies in shells that aren't named, such as most elements' outer s, or in no orbital, as between the atoms. Most metals' empty p shells aren't projected on, so their neighbours' counts and shares take in part of that weight."], "values": {"filled_shells": {"V 3d": {"electrons_per_atom": 4.1, "centre_eV": -1.82, "lower_mark_eV": -5.1, "upper_mark_eV": -0.5}, "Si 3p": {"electrons_per_atom": 2.9, "centre_eV": -3.64, "lower_mark_eV": -7.9, "upper_mark_eV": -1.1}}, "states_at_the_fermi_level_per_eV_per_atom": 0.42, "mean_states_per_eV_per_atom_in_ranges_from_the_fermi_level": {"−1.5 to 0 eV": 0.95, "−0.3 to 0 eV": 0.48, "0 to 0.3 eV": 0.47, "0 to 1.5 eV": 0.81}, "shares_at_the_fermi_level_percent": {"V 3d": 85, "Si 3p": 11, "the rest": 4}, "states_at_the_fermi_level_per_eV_per_atom_of_its_element": {"V 3d": 0.72, "Si 3p": 0.091}}, "structure": {"cell": {"a": 4.711}, "sites": [["V", "4a", 0.1115, 0.1115, 0.1115], ["Si", "4a", 0.4027, 0.4027, 0.4027]], "relaxed_in": "r²SCAN", "starting_structure": "a calculated one from the Open Quantum Materials Database"}, "ground_state": {"method": "r²SCAN", "program": "our DFT code", "energy_above_hull_meV_per_atom": 104, "magnetic_order": "none"}, "notes_on_the_results": {"notes": ["Within 1.5 eV of the Fermi level the density of states, per eV and atom and averaged over about 0.1 eV, is highest (1.90) at −1.40 eV. It stays above half of that from −1.53 to −0.93 eV, which reaches beyond those 1.5 eV. Within 1.5 eV of the Fermi level it is lowest (0.41) at +0.10 eV."]}, "run_times": {"this_property": ["Our DFT code, r²SCAN single point with density of states (8 atoms, 8×8×8 k-mesh, 14×14×14 k-mesh for the density of states): 47 s on 4 vCPUs (AMD EPYC)."]}}